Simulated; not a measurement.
{"formula": "PtBr4", "space_group": "P2/c", "property": "band gap", "method": {"name": "HSE06, without phonons or spin–orbit coupling, but for the values that name the coupling", "program": "dft", "known_error": "In our tests on nine compounds of Pd, Pt or Ir without moments, none an oxide, fluoride or chloride, HSE06 missed the measured gap by 0.3 eV on average, either way."}, "notes": ["The change that spin–orbit coupling makes to the gap is from HSE06 made self-consistent with it.", "Coordinates of k are in the reciprocal axes of the conventional cell."], "structure": {"cell": {"a": 6.198, "b": 7.338, "c": 6.339, "beta": 107.53}, "sites": [["Pt", "2e", 0, 0.1232, 0.25], ["Br", "4g", 0.2342, 0.123, 0.9938], ["Br", "4g", 0.2508, 0.3563, 0.4715]], "relaxed_in": "r²SCAN+rVV10", "starting_structure": "a calculated one, made by putting other elements into a structure from the Materials Project or the Crystallography Open Database and relaxing it with the learned potential PET-OMat"}, "values": {"band_gap_eV": 1.81, "gap_type": "indirect", "valence_top_at": "zone-boundary point k = (0, 0.5, 0)", "conduction_bottom_at": "zone-boundary point k = (0.5, 0, 0)", "least_direct_gap_eV": 1.93, "least_direct_gap_at": "zone-boundary point k = (0, 0.5, 0)", "band_gap_with_spin_orbit_eV": 1.8, "least_direct_gap_with_spin_orbit_eV": 1.91}, "ground_state": {"method": "r²SCAN+rVV10", "program": "dft", "energy_above_hull_meV_per_atom": 7, "band_gap_eV": 1.01, "band_gap_with_spin_orbit_eV": 1.01, "magnetic_order": "none"}, "notes_on_the_results": {"notes": ["The remaining notes are on the crystal's structure and ground state.", "The crystal lies 7 meV per atom above another structure of this formula, one built by analogy with a form of PtI₄, in space group Pbca."]}, "run_times": {"this_property": ["HSE06 single point with band energies, 2 runs (10 atoms): 7 s (20 k-points, bands at 1 k-point) and 33 s (60 k-points, bands at 10 k-points) on 16 vCPUs (Intel Xeon).", "HSE06+SOC single point with band energies (10 atoms, 20 k-points, bands at 1 k-point): 66 s on 16 vCPUs (Intel Xeon).", "Together these used 28 vCPU-minutes."]}}